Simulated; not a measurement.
{"formula": "Ba8AuBi5", "space_group": "I-4", "property": "electric field gradients and quadrupole couplings", "method": {"name": "r²SCAN+rVV10", "program": "dft", "known_error": "These runs use's own PAW data, which differ from the ground state's."}, "notes": ["Spin–orbit coupling is left out, which can move the gradients at and beside Au and Bi. In our tests it moved some heavy elements' by next to nothing, and Bi's in Bi₂Se₃ by over half.", "The remaining notes are on the crystal's structure and ground state.", "The ground state's two gaps alone don't show whether spin–orbit coupling has inverted the bands.", "Without spin–orbit coupling, the gap in r²SCAN+rVV10 of a compound of Pb, Bi or Po can be far wider than the real one, as it is in PbTe and Bi₂Te₃.", "With spin–orbit coupling a gap in r²SCAN+rVV10 is usually too narrow, unless the bands are inverted, so it needn't be nearer the real one than the gap without."], "caution": "Some of these results are doubtful; see the notes after them.", "structure": {"cell": {"a": 10.54, "c": 10.526}, "sites": [["Ba", "8g", 0.074, 0.181, 0.3108], ["Ba", "8g", 0.074, 0.3264, 0.9501], ["Au", "2a", 0, 0, 0], ["Bi", "2c", 0, 0.5, 0.25], ["Bi", "8g", 0.1281, 0.2514, 0.6291]], "relaxed_in": "r²SCAN+rVV10", "starting_structure": "a calculated one from the Alexandria database"}, "values": {"sites": {"Ba1": {"Vzz_1e21_V_per_m2": 7.54, "asymmetry": 0.51, "isotope": "137Ba", "quadrupole_coupling_size_MHz": 43.0, "highest_NQR_line_MHz": 22.4}, "Ba2": {"Vzz_1e21_V_per_m2": 8.92, "asymmetry": 0.77, "isotope": "137Ba", "quadrupole_coupling_size_MHz": 50.9, "highest_NQR_line_MHz": 27.9}, "Au": {"Vzz_1e21_V_per_m2": -1.45, "asymmetry": 0.0, "isotope": "197Au", "quadrupole_coupling_size_MHz": 19.2, "highest_NQR_line_MHz": 9.61}, "Bi1": {"Vzz_1e21_V_per_m2": 11.3, "asymmetry": 0.0, "Vzz_axis": "along c", "isotope": "209Bi", "quadrupole_coupling_size_MHz": 115, "highest_NQR_line_MHz": 19.1}, "Bi2": {"Vzz_1e21_V_per_m2": -14.5, "asymmetry": 0.82, "Vzz_axis": "at 38° to its shortest bond (to Ba)", "isotope": "209Bi", "quadrupole_coupling_size_MHz": 148, "highest_NQR_line_MHz": 23.2}}}, "ground_state": {"method": "r²SCAN+rVV10", "program": "dft", "energy_above_hull_meV_per_atom": 11, "magnetic_order": "none"}, "notes_on_the_results": {"notes": ["The gradients are for atoms at rest. Vzz is the tensor's principal value of largest size. A coupling is the size of eQVzz/h, for the isotope's tabulated quadrupole moment Q (Stone, IAEA, INDC(NDS)-0833, 2021, and for Bi arXiv:2503.19488). A site's number counts its element's sites in the structure's order.", "By Löwdin's projections in the DFT code, Bi1's p orbital along the axis of Vzz holds 1.29 electrons, and the two across it 1.31 each on average; Bi2's p orbital along the axis of Vzz holds 1.32 electrons, and the two across it 1.30 each on average. These counts move charge from anions to cations, so they compare only between sites with like neighbours, and to about 0.03 electron. In our tests an imbalance of under 0.2 electron followed the gradient poorly.", "The gradient at Au is less sure than the known error says. Those of linear gold(I) were 11 to 38% too small, and those of square-planar gold(III) up to 1.9 mm/s off, most of all where the measured one is near zero.", "Where the asymmetry is near 1, Vzz's sign and axis say little."]}, "run_times": {"this_property": ["r²SCAN+rVV10 single point with electric field gradients (14 atoms, 4×4×4 k-mesh): 66 s on 4 vCPUs (Intel Xeon).", "r²SCAN+rVV10 single point (14 atoms, 4×4×4 k-mesh): 54 s on 4 vCPUs (AMD EPYC).", "Together these used 8.0 vCPU-minutes."]}}